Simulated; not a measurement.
{"property": "capture of carriers at a defect's level", "host": "wurtzite GaN", "formula": "GaN", "space_group": "P6_3mc", "defect": "Mn on a site of Ga next to a vacancy of Ga", "symbol": "Mn_Ga–v_Ga", "level": "(+2/+1)", "series": ["Capture at the levels of Mn_Ga–v_Ga in wurtzite GaN", "Capture at the (+2/+1) level of Mn_Ga in wurtzite GaN, alone and with a neighbouring defect", "Capture at the (+2/+1) level of v_Ga in wurtzite GaN, alone and with a neighbouring defect"], "method": "Every value is calculated by DFT, and not measured, in our plane-wave PAW DFT code. Each is under its method's name: the screened hybrid HSE06; DD-r²SCAN, which is r²SCAN with a share of 1/ε∞ = 0.184 of unscreened exact exchange; the middle-range hybrid HISS; or plain r²SCAN, whose gap is too narrow. The cell has 156 sites, on r²SCAN's lattice, with one mean-value k-point and smooth cutoffs centred on 480 eV (HSE06 and HISS) and 510 eV (DD-r²SCAN and r²SCAN). Each charge's start came from a search of many sites, shapes and spins in r²SCAN and HSE06, on an earlier build. HSE06 relaxed those starts. To find two states that a downhill path joins, one charge's structure is then given the other charge and relaxed. Each method relaxed both states at those spins, and followed each along the line through the minima, with closed shells kept unpolarised. Lower electronic states were searched for at both minima's structures, and not at the other points. The points take a looser SCF tolerance than the default, which moved a test's energy by under 0.2 meV. Where the carrier leaves its orbital on the defect, the difference of the two curves is extended as a straight line. Levels have Kumagai and Oba's correction (Phys. Rev. B 89, 195205), and count from that method's own band edges. The ions beyond the cell are added, as a second vibration that a point charge displaces, to the relaxation energies, Huang–Rhys factors, light, barriers and cross-sections. Cross-sections follow Alkauskas, Yan and Van de Walle (Phys. Rev. B 90, 075202), on each method's anharmonic curves. All take HSE06's electron–phonon coupling with the bands within 26 meV of the edge, uncorrected for the cell's charge, and a point charge's Sommerfeld factor at HSE06's harmonic mean mass. That analysis is by our own code. There is no spin–orbit coupling, dispersion term, vibrational entropy or narrowing of the gap by vibrations.", "lab_check": {"result": "This kind missed most of the marks that were set before it was compared with measurements. Only its levels passed. The figures are HSE06's, mostly for Si, Ge and GaN, and no gate oxide or silicon nitride was checked.", "levels": "Passed in HSE06 and DD-r²SCAN, and missed in the other two. 55 of 57 were found, and missed by 0.13 eV on average (10% of the gap), and by up to 0.67. DD-r²SCAN's missed by 0.13, HISS's by 0.18 and r²SCAN's by 0.28. Differences within a host missed by 0.14 eV, which is 90% of their mean size, though those over 0.2 eV had the right sign in 93% of pairs. The only three in oxides (Ga₂O₃ and ZnO) were all about 0.4 eV too shallow (34 to 71% of their depth). HSE06's gaps of GaN and AlN are 8% too narrow, and the other hybrids' 5 to 16% too wide. Oxides' gaps may be further off.", "relaxation_energies": "Missed. 20 were too large by 0.17 eV on average (53% of the measured mean), as an offset and not a factor, and the other hybrids' were larger still. In GaN about 0.07 eV of that comes from how the measured ones are defined. Changes within a host were good to 28%, and those over 0.1 eV had the right sign in 96% of pairs. Ten phonon energies were 37% too low, largely as they leave out the ions beyond the cell.", "light": "Missed. All 16 energies were too low, by 0.45 eV on average (17%; DD-r²SCAN's missed by 12% and HISS's by 11%) and by up to 1.3 in ZnO, though changes over 0.2 eV within a host all had the right sign. Ten widths in GaN were within 11% on average, but their order was unreliable.", "cross_sections": "Missed badly. 30 of 44 got a value. The 16 that release under three times their relaxation energy were off by a median factor of 10, and by up to 10⁵. The other 14 were off by a median factor of about 6,000, and by up to 10¹⁰ or more, nearly all too low, as were all 7 at attractive centres.", "barriers": "Missed. The cross-sections' own had a value for only 11, which missed by 0.02 eV on average, or as much as their size. Of the 16 classical barriers on the curves, 8 were under 0.1 eV, and the rest were 0.12 to 2.3 eV. So a high barrier or a small cross-section here doesn't show that the real capture is slow."}, "known_error": "A random sample, of 69 levels of 25 defects, was repeated in HSE06 in a cell about twice as large, at one k-point. In gaps over 2 eV the levels moved by 0.3% of the gap on average, the relaxation energies by 1.5% of their mean and the barriers by 5% of theirs. In narrower gaps those were 1.3%, 7% and 27%, the last mostly in a few cases. Cross-sections typically moved under twofold, but at worst by over 10⁵ (in Ge). By the later, fuller set of those repeats, about one in nine distances between the minima, and one in seven Huang–Rhys factors, moved by 10% or more. Searching 26 crossings in all coordinates changed their barriers by about 20% of their mean, and lowered 5 by over 0.1 eV. In a small cell, VASP's HSE06 repeated 172 sums of the two relaxation energies to 0.3% of their mean in the wider gaps, and to 0.5% in the narrower. In one more it ended in another electronic state, and was 55% higher. A barrier that rests on an extended curve is rough. Searching 61 defects again, with three times the random moves, found a lower state at 7 of their 183 stable charges (4%).", "definitions": "Q is the mass-weighted distance along the straight line from the higher charge's minimum (x = 0) to the lower's (x = 1). A charge's relaxation energy is its energy at the other's structure above its own minimum. Its phonon energy is from the cell's curvature along Q about that minimum, and its Huang–Rhys factor counts the phonons in its relaxation. A barrier on the curves is the least classical energy at which the two states meet, with the carrier at its band's edge. Tunnelling or a crossing off the line can make a real activation energy far lower, and a repulsive centre's field adds to it. Marcus's is (released − λ)²/4λ, for the mean relaxation energy λ, where the two are within twofold. A capture is inverted if it releases more than the final charge's relaxation energy. Light's energies are vertical ones, between the level and that band's edge. They're given where they lie in the gap and both charges keep the carrier on the defect, and don't show that it glows. A width is at half height, for a Gaussian. It takes one vibration along the line for all those in the cell, and so is narrower than they would give wherever soft and stiff ones both take part. A cross-section is for direct capture by many phonons alone, into one final structure, and is the coefficient over √(3kT/m), with the density-of-states mass. It leaves out capture through excited or hydrogen-like states, other vibrations, Auger capture and light, so a real one can be far larger. The carrier is taken to be in its band, though many oxides trap holes by themselves. A host's atom between the sites, with an empty site beside it, has sometimes just swung aside by about 1 Å, with its bonds whole. A small v is a vacancy.", "notes_with_values_in_HSE06_unless_they_name_another_method": ["Some of these results are doubtful; see the notes after them."], "band_gap_eV": {"HSE06": 3.21, "HISS": 4.06}, "level_above_valence_band_eV": {"HSE06": 0.55, "HISS": 1.04}, "distance_between_the_minima_u½Å": {"HSE06": 1.98, "HISS": 1.97}, "longest_move_of_an_atom_Å": {"HSE06": 0.19, "HISS": 0.16}, "part_of_each_relaxation_energy_from_ions_beyond_the_cell_eV": 0.14, "states": [{"charge": 2, "net_spin_μB": 1, "structure_in_HSE06": "One Mn lies on a 4-fold site of Ga, with 4 N at 1.67 to 1.87 Å. A 4-fold site of Ga is empty, 3.16 Å from the Mn.", "relaxation_energy_eV": {"HSE06": 0.65, "HISS": 0.75}, "phonon_energy_meV": {"HSE06": 33, "HISS": 36}, "Huang_Rhys_factor": {"HSE06": 17.0, "HISS": 18.0}}, {"charge": 1, "net_spin_μB": 2, "structure_in_HSE06": "One Mn lies on a 4-fold site of Ga, with 4 N at 1.67 to 1.86 Å. A 4-fold site of Ga is empty, 3.17 Å from the Mn.", "relaxation_energy_eV": {"HSE06": 0.61, "HISS": 0.74}, "phonon_energy_meV": {"HSE06": 33, "HISS": 37}, "Huang_Rhys_factor": {"HSE06": 16.0, "HISS": 18.0}}], "electron_capture": {"reaction": "Mn_Ga–v_Ga(+2) + e⁻ → Mn_Ga–v_Ga(+1)", "centre": "attractive", "energy_released_eV": {"HSE06": 2.66, "HISS": 3.02}, "barrier_rests_on_an_extended_curve_in": "HSE06, DD-r²SCAN, HISS and r²SCAN", "barrier_on_the_curves_eV": {"HSE06": "1.6 to over 2.5, by where the extension begins"}, "Marcus's_barrier_eV": {"HSE06": 1.65, "HISS": 1.73}, "emitted_light_eV": {"HSE06": 2.05, "HISS": 2.27}, "its_width_at_0_K_eV": {"HISS": 0.43}, "absorbed_light_that_frees_the_carrier_eV": {"HISS": 3.77}, "doubts_on_the_cross_section": "The coupling along the line is very weak, as it is where symmetry forbids it, so other vibrations, or a band just past the edge, may carry the capture. An attractive centre often captures much faster through its hydrogen-like states.", "direct_multiphonon_cross_section_at_300_K_cm²": {"HISS": "under 1e-24"}, "in_HSE06": {"coupling_eV_per_u½Å": 0.0039, "coupling_taken_at": "Mn_Ga–v_Ga(+1)", "Sommerfeld_factor_at_300_K": 15.0}}, "hole_capture": {"reaction": "Mn_Ga–v_Ga(+1) + h⁺ → Mn_Ga–v_Ga(+2)", "centre": "repulsive", "energy_released_eV": {"HSE06": 0.55, "HISS": 1.04}, "barrier_on_the_curves_eV": {"HSE06": 0.0, "HISS": 0.03}, "Marcus's_barrier_eV": {"HSE06": 0.0, "HISS": 0.03}, "emitted_light_eV": {"HISS": 0.29}, "absorbed_light_that_frees_the_carrier_eV": {"HSE06": 1.16, "HISS": 1.78}, "doubts_on_the_cross_section": "The coupling was taken at a minimum beyond the stretch over which the curves follow one orbital, so it may be another orbital's.", "direct_multiphonon_cross_section_at_300_K_cm²": {"HSE06": 2e-17, "HISS": 1.2e-17}, "its_range_among_the_hybrids_in_decades": 0.2, "in_HSE06": {"coupling_eV_per_u½Å": 0.018, "coupling_taken_at": "Mn_Ga–v_Ga(+2)", "Sommerfeld_factor_at_300_K": 0.0056, "coefficient_at_300_K_cm³_per_s": 2e-10, "cross_section_cm²": {"150 K": 5.1e-18, "450 K": 3.4e-17}, "its_activation_energy_near_300_K_eV": 0.04}}, "agreement_between_methods": {"the_level_lies": {"in the gap's lower half": "HSE06, DD-r²SCAN, HISS and r²SCAN"}, "the_lower_barrier_on_the_curves_is": {"the hole's": "DD-r²SCAN and HISS"}, "the_electron's_capture_is": {"inverted": "HSE06, DD-r²SCAN, HISS and r²SCAN"}, "the_hole's_capture_is": {"not inverted": "HSE06 and r²SCAN", "inverted": "DD-r²SCAN and HISS"}, "range_of_λ_among_the_hybrids_as_percent_of_its_mean": 17}, "atoms_in_HSE06": {"orbital_that_takes_the_carrier": "By Löwdin's projections at x = 0.5 and one k-point, which can make like atoms differ, it has 69% on N6 (mostly p), and 4% on the half of the atoms that is furthest from the defect.", "bonds_and_near_distances_that_change_most_Å_from_+2_to_+1": ["N6–N7 3.588 → 3.427", "N5–N6 3.602 → 3.459", "N1–N6 3.569 → 3.457", "Ga1–N6 1.935 → 1.866", "N6–Ga3 1.936 → 1.870", "Ga2–N6 1.934 → 1.871", "N4–Ga1 1.976 → 2.028", "Ga2–N8 1.935 → 1.970", "Ga2–N10 1.940 → 1.975"], "shortest_distances_between_a_vacancy's_neighbours_Å": ["N–N 3.59 → 3.43 (3.18 in the perfect crystal)", "N–N 3.57 → 3.46 (3.18 in the perfect crystal)", "N–N 3.60 → 3.46 (3.18 in the perfect crystal)", "N–N 3.57 → 3.59 (3.18 in the perfect crystal)", "N–N 3.58 → 3.59 (3.18 in the perfect crystal)", "N–N 3.72 → 3.75 (3.18 in the perfect crystal)"], "columns": "atom | place at x = 0, in Å from the defect's middle | move to x = 1, in Å | moments at x = 0 and 1, in μB | Bader charges likewise", "nearest_atoms": ["N1 | 0.00 -1.10 0.38 | 0.01 -0.03 -0.02 | -0.07 -0.08 | -1.26 -1.25", "N2 | 1.49 -1.79 -1.92 | 0.01 -0.01 -0.01 | -0.02 -0.02 | -1.50 -1.51", "N3 | -1.49 -1.79 -1.93 | 0.00 -0.01 -0.01 | -0.02 -0.02 | -1.50 -1.51", "N4 | 0.00 0.83 -1.90 | 0.00 -0.01 -0.01 | -0.02 -0.01 | -1.53 -1.53", "N5 | 1.80 1.97 0.57 | 0.01 0.00 0.00 | 0.76 0.75 | -1.20 -1.21", "N6 | -1.80 1.97 0.57 | 0.15 -0.08 0.08 | -0.77 -0.01 | -1.20 -1.63", "N7 | 0.00 0.94 3.49 | 0.00 0.00 0.00 | -0.76 -0.74 | -1.21 -1.22", "Ga1 | -1.61 1.84 -1.35 | 0.00 0.00 0.14 | -0.02 0.01 | 1.70 1.68", "Ga2 | -3.23 0.90 1.31 | 0.09 0.06 -0.03 | -0.03 0.00 | 1.70 1.69", "Ga3 | -1.58 3.75 1.31 | -0.01 -0.10 -0.04 | -0.03 0.00 | 1.70 1.69", "N8 | -3.19 -0.91 0.64 | 0.00 0.01 0.00 | 0.00 0.00 | -1.68 -1.68", "N9 | -3.19 4.61 0.64 | 0.00 0.01 0.01 | -0.04 0.00 | -1.67 -1.69", "N10 | -4.79 1.84 0.64 | -0.01 0.00 0.01 | -0.04 0.00 | -1.67 -1.68"]}, "curves_in_HSE06": {"columns": "x | Q in u½Å | the cell's energy in eV above its own minimum, of Mn_Ga–v_Ga(+2) | of Mn_Ga–v_Ga(+1). Brackets mark a point that the curve leaves out, as one charge's electrons are changing their state there or before it, and a dash one that wasn't obtained.", "points": ["-2.28 | -4.51 | 2.586 | –", "-1.66 | -3.28 | 1.392 | –", "-1.08 | -2.13 | 0.597 | –", "-0.52 | -1.03 | 0.140 | (0.668)", "0.00 | 0.00 | 0.000 | (0.466)", "0.25 | 0.49 | 0.032 | 0.276", "0.50 | 0.99 | 0.128 | 0.125", "0.75 | 1.48 | 0.286 | 0.032", "1.00 | 1.98 | 0.504 | 0.000", "1.53 | 3.02 | (1.118) | 0.145", "2.07 | 4.10 | (1.669) | 0.603", "2.63 | 5.20 | – | 1.400", "3.22 | 6.37 | – | 2.598"]}, "host_crystal": {"primitive_cell_Å": ["3.1839 0.0000 0.0000", "-1.5920 2.7574 0.0000", "0.0000 0.0000 5.1846"], "supercell_matrix": [[3, -1, 1], [-2, -3, 2], [1, -2, -2]], "nearest_image_Å": 12.6, "masses_of_one_band_and_valley_in_HSE06": {"electron": {"density_of_states": 0.2, "harmonic_mean": 0.2}, "hole": {"density_of_states": 1.4, "harmonic_mean": 0.51}}}, "notes_on_the_results": {"notes_with_values_in_HSE06_unless_they_name_another_method": ["In the search for starts Mn_Ga–v_Ga(+2) had another spin within 0.1 eV, so its spin is undecided.", "Mn_Ga–v_Ga(+2) has opposed moments, and may be a broken-symmetry stand-in for its true spin state.", "In the search for starts Mn_Ga–v_Ga(+1) had another spin within 0.1 eV, so its spin is undecided.", "In r²SCAN the search's lowest Mn_Ga–v_Ga(+1) had a net spin of 4 μB, but that method's values here are at HSE06's spin.", "Mn_Ga–v_Ga(+1) has opposed moments, and may be a broken-symmetry stand-in for its true spin state.", "In HSE06 the range of the electron's barrier includes an extension from a point at which two orbitals seem to mix, which tends to be too high.", "In HSE06 the carrier changes its orbital on the defect between the minima. The curves keep to one orbital, so barriers beyond that change are less sure.", "In r²SCAN Mn_Ga–v_Ga(+1) changes its electronic state on the way to the conduction band, probably as its remaining hole hops to the carrier's atom. Its curve is extended from before that change."]}, "run_times": ["HSE06 relaxation and search for lower electronic states in our DFT code, 3 runs (155 atoms): 36 to 42 s each on one H200.", "HSE06 in our DFT code: both charges' relaxations, the points of both curves, and the searches for lower electronic states (155 atoms): 234 s on one H200.", "HSE06 relaxation of the perfect supercell, and band edges in the primitive cell, in our DFT code (156 atoms): 19 s on one H200.", "HSE06 electron–phonon couplings with the band edges in our DFT code (155 atoms): 150 s on one H200.", "DD-r²SCAN in our DFT code: both charges' relaxations, the points of both curves, and the searches for lower electronic states (155 atoms): 288 s on one H200.", "DD-r²SCAN relaxation of the perfect supercell, and band edges in the primitive cell, in our DFT code (156 atoms): 17 s on one H200.", "HISS in our DFT code: both charges' relaxations, the points of both curves, and the searches for lower electronic states (155 atoms): 319 s on one H200.", "HISS relaxation of the perfect supercell, and band edges in the primitive cell, in our DFT code (156 atoms): 28 s on one H200.", "r²SCAN in our DFT code: both charges' relaxations, the points of both curves, and the searches for lower electronic states (155 atoms): 1,674 s on 32 vCPUs (Intel Xeon).", "r²SCAN relaxation of the perfect supercell, and band edges in the primitive cell, in our DFT code (156 atoms): 12 s on one H200."]}